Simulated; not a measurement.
{"formula": "Cu2MnSnSe2S2", "space_group": "C2", "property": "lattice thermal conductivity", "of": {"temperature_K": 600}, "method": {"name": "the phonons' Boltzmann equation with three-phonon, four-phonon and isotope scattering but none by spins, and wave-like tunnelling between branches, on forces from r²SCAN", "program": "The DFT code, phono3py 4.13 and FourPhonon 1.3, with our own scripts for the force constants", "known_error": "In our tests near 300 K, some in PBEsol, crystals that were too anharmonic for this method or had imaginary modes came out at 0.3 to 4 times the measured value."}, "notes": ["Se and S are ordered here on sites with like surroundings, over which a real sample may mix them at random. The conductivity is the ordered model's. Scattering by disorder is left out, so the disordered alloy's may be several times lower, above all where it mixes unlike masses.", "The forces are those of the antiferromagnetic state that was calculated, at 0 K. Heat that the spins carry is left out, and so is their scattering of phonons. That scattering would lower the lattice's part, above all where the spins are disordered. In our test at 300 K, MnF₂, MnO and MnTe, and NiO and Fe₂O₃ with a U, came out at 0.7 to 1.4 times their measured conductivities, but Cr₂O₃ at 3.4 times.", "Wavevectors q are in the reciprocal axes of the conventional cell.", "The values leave out spin–orbit coupling.", "The remaining notes are on the crystal's structure and ground state.", "r²SCAN can choose the wrong magnetic order, or give one to a crystal that really has none."], "caution": "Some of these results are doubtful; see the notes after them.", "values": {"conductivity_W_per_m_K": null}, "structure": {"cell": {"a": 12.428, "b": 5.614, "c": 5.63, "beta": 116.69}, "sites": [["Cu", "4c", 0.2503, 0, 0.2788], ["Mn", "2a", 0, 0.4815, 0], ["Sn", "2b", 0, 0.0066, 0.5], ["Se", "4c", 0.138, 0.746, 0.8919], ["S", "4c", 0.1333, 0.2512, 0.3821]], "relaxed_in": "r²SCAN", "starting_structure": "a calculated one from the Open Quantum Materials Database"}, "ground_state": {"method": "r²SCAN", "program": "dft", "energy_above_hull_meV_per_atom": 25, "magnetic_order": "antiferromagnetic"}, "notes_on_the_results": {"notes": ["The conductivity isn't settled, since in displacements as large as thermal motion's at 600 K the cubic forces are 32.7% of the harmonic ones, and we trust force constants of the lattice at rest only up to 30%. The fitted force constants give no imaginary phonon.", "Its phonons' widths are on average 8.4% of their frequencies, where we trust this perturbation theory only up to 8%. Without four-phonon scattering, whose calculated rates are unsure once they are so high, the mean width would be 4.1%. The solution itself came to 2.10 W/(m K), as a mean over directions. That and the figures below may be far off, and count as no values. In our tests, crystals that were too anharmonic mostly came out at 0.4 to 0.9 times their measured conductivities, but CuI at 4 times. The force constants were fitted to the forces in 86 randomly displaced supercells, without the long-range forces of Born charges, which couldn't be calculated.", "By direction, the solution came to 2.09 W/(m K) along a, 2.08 along b and 2.22 along c, and its principal values are 1.97, 2.08 and 2.24. The lowest lies 16° from the normal to b and c.", "The heat capacity is 1.86 MJ/(m³ K). In displacements as large as classical thermal motion's, the cubic forces are 33% of the harmonic ones. The strongest bonds set that figure, which says little of a loosely held atom. Over all the modes, most of which carry little heat, the phonons' widths are on average 8.4% of their frequencies, and would be 4.1% without four-phonon scattering. Four-phonon collisions make 27% of the scattering of those that carry the heat.", "Half of the heat is carried by phonons below 28 cm⁻¹, and nine tenths below 61, in a spectrum that reaches 328 and whose widest gap runs from 233 to 261. Half is carried by free paths of over 67 nm, in modes that hold 0.33% of the heat capacity. Half is carried by phonons that are faster than 2.2 km/s, and half by those that live longer than 25 ps. These medians follow whichever modes still carry the heat, so more scattering can raise them.", "By frequency, 25% of the heat is carried below 20 cm⁻¹, and from there, in steps of 10 cm⁻¹, the shares are 29, 20, 9, 7, 3, 3 and 1%, with 4% above 90. By branch, counted from the lowest at each wavevector, the first 6 carry 35, 31, 23, 1, 2 and 2%, and the other 18 together 6%.", "These are the 8 modes with the largest shares of the heat on this mesh of 1,210 wavevectors, each with its number of equivalent wavevectors, its frequency, speed and lifetime, and their joint share: branch 3 at q = (1/5, 0, 0), ×2, 25 cm⁻¹, 4.1 km/s, 53 ps, 3.3%; branch 3 at q = (1/5, 0, −1/11), ×2, 28 cm⁻¹, 4.3 km/s, 38 ps, 2.7%; branch 1 at q = (0, 0, 1/11), ×2, 12 cm⁻¹, 2.4 km/s, 120 ps, 2.7%; branch 3 at q = (0, 1/11, 0), ×2, 22 cm⁻¹, 4.0 km/s, 46 ps, 2.6%; branch 3 at q = (0, 0, 1/11), ×2, 26 cm⁻¹, 4.3 km/s, 36 ps, 2.5%; branch 1 at q = (1/5, 0, −1/11), ×2, 12 cm⁻¹, 2.1 km/s, 130 ps, 2.3%; branch 2 at q = (0, 1/11, 1/11), ×4, 19 cm⁻¹, 2.4 km/s, 60 ps, 2.2%; branch 3 at q = (1/5, 1/11, −1/11), ×4, 38 cm⁻¹, 4.4 km/s, 18 ps, 2.2%. The modes nearest Γ also stand for the longer waves that the mesh misses, so their shares, and those of the lowest frequencies, depend on the mesh. The four-phonon rates are sampled at random, so the lifetime and share of a mode that is scattered mostly that way can be far off.", "It would be 37% higher without four-phonon scattering, the same with one isotope of each element, and the same by relaxation times, which treat every collision as resisting the flow. Tunnelling between modes gives 8% of it, or 0.16 W/(m K), which is left out of the shares of the heat above. Our own correction for the longest sound waves, which phono3py's mesh samples poorly, gives 17% of the conductivity. In grains of 100 nm, whose walls scatter every phonon, it is 1.29 W/(m K), or 61% as much. That includes 0.17 W/(m K) of tunnelling, which was calculated again with the walls' scattering added to the modes' widths. Of the heat in those grains, tunnelling aside, half is carried below 36 cm⁻¹ and nine tenths below 76, and the lowest three branches carry 83%. With tunnelling, the conductivity within such a grain is 1.26 W/(m K) along a, 1.34 along b and 1.35 along c. Tunnelling isn't calculated again for the mean values without four-phonon scattering and with one isotope of each element, but is held at 0.16 W/(m K).", "By the fitted force constants, the lowest optical mode at Γ is 62 cm⁻¹, with 46% of its kinetic energy on Cu, 26% on Se, 13% on Sn and 12% on Mn; and the lowest mode of the waves that double the cell, at q = (1/2, 1/2, 1/2), is 46 cm⁻¹, with 54% of its kinetic energy on Cu and 28% on Se. A mode can be low because its atoms are heavy, so these shares needn't show which atom is held most loosely.", "At 600 K its phonons are strongly damped. Heat then also shifts their frequencies, which is left out, and can change the value by a third or more.", "A separate calculation of its harmonic spectrum, by frozen waves, found no imaginary mode at its own wavevectors.", "The remaining notes are on the crystal's structure and ground state.", "Without a U, the gap in r²SCAN of a compound with moments on an open d shell can be several times too narrow."]}, "run_times": {"this_property": ["Drawing of randomly displaced supercells: 1 s on 4 vCPUs (AMD EPYC).", "r²SCAN single point, 90 runs (spin-polarised): from 54 s (48 atoms, 16 k-points) to 5.0 min (80 atoms, 40 k-points) on 16 vCPUs (AMD EPYC), summing to 3.1 h.", "PBEsol+U single point, 4 runs (16 atoms, spin-polarised): from 10 s (25 k-points, light settings) to 24 s (30 k-points) on 4 vCPUs (AMD EPYC), summing to 71 s.", "PBEsol+U single point (16 atoms, 288 k-points, spin-polarised): 32 s on 16 vCPUs (AMD EPYC).", "PBEsol+U search for the lowest filling of the orbitals, 2 runs (16 atoms, 15 k-points, spin-polarised, light settings): 15 to 36 s each on 4 vCPUs (AMD EPYC).", "PBEsol+U relaxation (16 atoms, 120 k-points, spin-polarised, 7 steps): 49 s on 16 vCPUs (AMD EPYC).", "PBEsol+U single point with band energies, 2 runs (16 atoms, 288 k-points, spin-polarised): 29 s (bands at 5 k-points) and 82 s (bands at 183 k-points) on 16 vCPUs (AMD EPYC).", "phono3py and FourPhonon, phonon Boltzmann transport with three-phonon scattering and randomly sampled four-phonon processes, after a fit of force constants to given forces (8 atoms, 1,210 three-phonon q-points): 3.9 min on 16 vCPUs (Intel Xeon).", "Together these used 52 vCPU-hours."]}}